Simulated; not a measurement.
{"formula": "RbH2PO3", "space_group": "P2_1/c", "property": "point defect", "of": {"defect": "Tb on Rb's site", "site": ["Rb", "4e", 0.0531, 0.0192, 0.2305]}, "method": {"name": "r²SCAN supercell at one k-point, searched from several starting structures in PBEsol, corrected for its size, and set against HSE06's band edges, with the 4f electrons of Tb held in the core, as many as Tb³⁺ has", "program": "VASP 6.6.1, with our DFT code for the band edges and the permittivity, and pydefect 0.10.1 for the correction", "known_error": "This sort of defect wasn't checked systematically, but donors' levels deeper than 0.1 eV were 0.4 eV from measured ones on average, and anion vacancies' 0.6 eV; any level at which the 4f shell of Tb gains or loses an electron is missing, and so is any charge that needs one; formation energies were 0.5 eV off for Schottky and Frenkel pairs, nearly all in halides, and a like calculation of neutral oxygen vacancies was 0.8 eV off."}, "notes": ["The remaining notes are on the crystal's structure and ground state.", "The gap in r²SCAN is typically 20 to 30% too narrow, by our tests."], "caution": "Some of these results are doubtful; see the notes after them.", "structure": {"cell": {"a": 7.547, "b": 8.695, "c": 12.535, "beta": 102.59}, "sites": [["Rb", "4e", 0.0531, 0.0192, 0.2305], ["Rb", "4e", 0.3992, 0.2408, 0.4875], ["H", "4e", 0.1945, 0.5906, 0.0187], ["H", "4e", 0.2676, 0.5916, 0.5487], ["H", "4e", 0.2357, 0.1505, 0.6931], ["H", "4e", 0.3704, 0.6384, 0.2444], ["P", "4e", 0.0719, 0.715, 0.0027], ["P", "4e", 0.4738, 0.5022, 0.2529], ["O", "4e", -0.0008, 0.7368, 0.1036], ["O", "4e", 0.062, 0.1891, 0.604], ["O", "4e", 0.1943, 0.6436, 0.4815], ["O", "4e", 0.3297, 0.1291, 0.7612], ["O", "4e", 0.395, 0.0052, 0.1374], ["O", "4e", 0.4497, 0.5149, 0.847]], "relaxed_in": "r²SCAN", "starting_structure": "a measured one from the Crystallography Open Database"}, "values": {"host_band_gap_eV": 8.1, "stable_charges": [2, 0], "further_charges_may_be_stable": true, "transition_levels": [{"charges": "+2/0", "above_valence_band_eV": 4.94, "below_conduction_band_eV": 3.16}], "formation_energy_with_fermi_level_at_valence_band_top_eV": {"+2": -5.5, "+1": 0.35, "0": 4.38}, "formation_energy_with_fermi_level_in_mid_gap_eV": 2.6, "growth_for_these_energies": {"chemical_potentials_from_elements_at_0_K_eV": {"Tb": -6.18, "Rb": -1.93}, "in_equilibrium_with": ["solid PH₃ from our own calculations", "solid Rb₂HPO₃ (structure by analogy)", "solid RbH₂PO₄ from the Materials Project", "solid RbPO₃ from the Materials Project", "solid TbPO₄ from the Materials Project"]}}, "ground_state": {"method": "r²SCAN", "program": "our DFT code", "energy_above_hull_meV_per_atom": 4, "magnetic_order": "none"}, "notes_on_the_results": {"notes": ["Charges from +2 to 0 were calculated, in a supercell of 112 atoms whose images lie 11.5 Å apart. There, at one mean-value k-point, away from Γ, VASP relaxed 14 defect structures with PBEsol, and then, with r²SCAN, the best at each charge that the defect held. A relaxation stops, often at its first step in the second functional, once it is predicted to gain under 4 meV more in the first or 8 meV in the second, and that gain is counted. One that runs out of steps may have up to 50 meV left. The size correction (after Kumagai and Oba) uses a static permittivity of 4.7 to 5.6 by axis. Of two sites it is on the one that is lowest at a charge of +2, by 0.02 eV in PBEsol. Its other charges were started only there, and on another site its levels may differ.", "Aligned by the mean electrostatic potential, HSE06's valence-band top lies 0.77 eV below r²SCAN's, and its conduction-band bottom 0.25 eV above r²SCAN's, whose gap is 7.08 eV with the supercell's settings. Unless it is said below, a deep level stays put while those edges move, so its depth changes by that edge's shift.", "The level (+2/0) takes more than one electron at once (negative U), and there the charge +1 lies 0.90 eV higher.", "At a charge of +2, it has 7 O at 2.22 to 2.67 Å, 3 H at 2.61 to 3.47 Å and 1 P at 3.50 Å, where Rb had 8 O at 2.90 to 3.19 Å, 4 H at 2.96 to 3.44 Å and 1 P at 3.53 Å (of which 1 H is now 3.51 Å away and 1 O is now 3.76 Å away), and 3 O atoms have moved 0.9 to 1.1 Å off their sites. At a charge of 0, it has 3 H at 2.08 to 3.33 Å, 7 O at 2.34 to 2.81 Å and 1 P at 3.66 Å, where Rb had 8 O at 2.90 to 3.19 Å, 4 H at 2.96 to 3.44 Å and 1 P at 3.53 Å (of which 1 H is now 3.70 Å away and 1 O is now 4.09 Å away), and lies 0.6 Å off the site, and one H atom has moved 1.8 Å off its site.", "By these energies the crystal can't form from H₂ and O₂ at 1000 K and 1 bar (−0.71 eV for H and −1.10 eV for O), so, of the growths that its competing phases allow, the one that needs the least of those gases is taken, whether or not it is the best. The competing phases have Tb only as trivalent, so a real phase with another valence could raise the defect's least cost. These energies put the crystal 4 meV per atom above its competing phases of other formulas, which is within the functional's error, so it is taken as level with them, which narrows the chemical potentials' range or fixes them.", "The 4f electrons of Tb are held in the core, so any band edge, level or trapping that they would bring is left out. No run was made at a negative charge, since the search stops where PBEsol shows no level of the defect's own for more electrons, so such a state isn't ruled out.", "With the Fermi level less than 2.75 eV above the valence-band top its energy is below zero, so it would form until it had pushed the Fermi level back.", "Only the nearest neighbours are listed, so longer bonds may be left out. HSE06 often makes so wide a gap too narrow, by a few tenths of an eV or, in the widest, by over 2 eV, so levels may lie further from one edge or both than is given, and one just inside the true gap may be missed. The edges' error also passes into the formation energies of charged states, and of those with a shallow or localised carrier."]}, "run_times": {"this_property": ["Our DFT code, r²SCAN single point (56 atoms, 12 k-points): 10 s on 16 vCPUs (AMD EPYC).", "Our DFT code, HSE06 single point with band energies (56 atoms, 12 k-points, bands at 2 k-points): 3.8 min on 32 vCPUs (AMD EPYC).", "Our DFT code, r²SCAN single point with band energies (56 atoms, 24 k-points, bands at 4 k-points): 12 s on 16 vCPUs (AMD EPYC).", "Our DFT code, r²SCAN DFPT Γ-point phonons, permittivity and Born charges with their ground state (56 atoms, 12 k-points, further k-points of its own for the field's response): 2.8 min on 16 vCPUs (AMD EPYC).", "pydefect, finite-size charge corrections, 11 runs: 2 to 3 s each on 4 vCPUs (AMD EPYC), summing to 28 s.", "Its runs, timed or not, include those on the perfect crystal, and any on an element, but not those behind its hull of competing phases."]}}